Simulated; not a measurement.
{"formula": "VNi4Ru", "space_group": "Cmcm", "property": "orbital make-up of the electronic states", "method": {"name": "r²SCAN, with Löwdin's projections of the states", "program": "our DFT code", "known_error": "In our tests on 61 crystals, our DFT code and VASP agreed within 0.05 eV on a centre and 1 point on a share nine times in ten, but another choice of orbitals often changes a share by 10 to 60% of itself, and typically moves a centre by 0.1 eV, or by 0.3 for an early metal's d and 0.7 for a metal's p."}, "notes": ["Our DFT code projects the states on free atoms' orbitals, made orthogonal by Löwdin's method, and our own script averages over energy, so counts and shares are approximate.", "A shell's centre is the mean energy of the middle 80% of its filled states, over all its element's atoms, and its marks are the means around their 10% and 90% points. Its count includes its share of the bonds, so a formally empty shell has one too.", "Energies are from the Fermi level, and states are counted down to −12 eV, or −17 for V 3d. A shell may have gaps between its marks, so its centre is a mean and needn't be a level. Weight in a distant band can pull a mark far out, and the centre too.", "Densities of states are of both spins, and are converged to about 5%, except beside narrow peaks and in dips. Those at the Fermi level are averaged over about 0.1 eV, so beside a steep edge they take in its tail.", "The rest of the states lies in shells that aren't named, such as most elements' outer s, or in no orbital, as between the atoms. Most metals' empty p shells aren't projected on, so their neighbours' counts and shares take in part of that weight."], "values": {"filled_shells": {"V 3d": {"electrons_per_atom": 3.9, "centre_eV": -2.39, "lower_mark_eV": -4.8, "upper_mark_eV": -0.5}, "Ni 3d": {"electrons_per_atom": 8.8, "centre_eV": -2.09, "lower_mark_eV": -4.1, "upper_mark_eV": -0.5}, "Ru 4d": {"electrons_per_atom": 7.4, "centre_eV": -3.24, "lower_mark_eV": -5.2, "upper_mark_eV": -0.8}}, "states_at_the_fermi_level_per_eV_per_atom": 0.57, "mean_states_per_eV_per_atom_in_ranges_from_the_fermi_level": {"−1.5 to 0 eV": 1.79, "−0.3 to 0 eV": 0.81, "0 to 0.3 eV": 0.57, "0 to 1.5 eV": 0.95}, "shares_at_the_fermi_level_percent": {"Ni 3d": 63, "Ru 4d": 15, "V 3d": 13, "the rest": 8}, "states_at_the_fermi_level_per_eV_per_atom_of_its_element": {"V 3d": 0.45, "Ni 3d": 0.54, "Ru 4d": 0.53}}, "structure": {"cell": {"a": 4.856, "b": 13.905, "c": 4.008}, "sites": [["V", "4c", 0, 0.1238, 0.25], ["Ni", "8g", 0.2485, 0.4586, 0.25], ["Ni", "8g", 0.2501, 0.7921, 0.25], ["Ru", "4c", 0, 0.6259, 0.25]], "relaxed_in": "r²SCAN", "starting_structure": "a calculated one from the Alexandria database"}, "ground_state": {"method": "r²SCAN", "program": "our DFT code", "energy_above_hull_meV_per_atom": 63, "magnetic_order": "none"}, "notes_on_the_results": {"notes": ["Within 1.5 eV of the Fermi level the density of states, per eV and atom and averaged over about 0.1 eV, is highest (2.45) at −0.50 eV. Within 1.5 eV of the Fermi level it is lowest (0.56) at +0.10 eV."]}, "run_times": {"this_property": ["Our DFT code, r²SCAN single point with density of states (12 atoms, 576 k-points, 3,136-point k-mesh for the density of states): 37 s on 16 vCPUs (AMD EPYC)."]}}